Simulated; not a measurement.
{"formula": "TiCrB4", "space_group": "Immm", "property": "plasma frequency and Fermi velocity", "method": {"name": "r²SCAN", "program": "The DFT code and BoltzTraP2 26.3.1", "known_error": "In our tests on 28 metals, its plasma frequencies missed the measured ones by 13% in the median and were mostly too high, most of all in the magnets Fe and FeSn, at 1.7 and 2.6 times the measured."}, "notes": ["BoltzTraP2 interpolated the bands from 1718 irreducible k-points. The sums over the Fermi surface are at 300 K, without spin–orbit coupling. The plasma frequency is Drude's, unscreened. All electrons are taken to have one mean free path λ, which isn't calculated. Correlations that make electrons heavier are left out.", "These are the figures of the magnetic order that is given, and can change much with that order.", "The remaining notes are on the crystal's structure and ground state.", "r²SCAN puts the magnetic metals Cr, Fe and Co too low in energy beside many of their compounds, so one that has been made can seem unstable, most of all where that element is among its competing phases.", "r²SCAN can give a metal moments that are too large, or that the real one lacks, and can choose the wrong order."], "caution": "The crystal's structure or ground state is in some doubt; see the notes after the results.", "structure": {"cell": {"a": 3.019, "b": 5.169, "c": 6.281}, "sites": [["Ti", "2a", 0, 0, 0], ["Cr", "2c", 0.5, 0.5, 0], ["B", "8l", 0, 0.333, 0.2497]], "relaxed_in": "r²SCAN", "starting_structure": "a calculated one from the Open Quantum Materials Database"}, "values": {"plasma_frequency_eV": 3.97, "rms_fermi_velocity_1e5_m_per_s": 5.19, "resistivity_times_mean_free_path_1e-16_ohm_m2": 17.5, "lowest_plasma_frequency_eV": 3.71, "highest_plasma_frequency_eV": 4.17, "resistivity_times_mean_free_path_along_best_axis_1e-16_ohm_m2": 15.5, "resistivity_times_mean_free_path_along_worst_axis_1e-16_ohm_m2": 20.1, "spin_polarisation_of_current_percent": -32}, "ground_state": {"method": "r²SCAN", "program": "dft", "energy_above_hull_meV_per_atom": 23, "magnetic_order": "ferromagnetic"}, "notes_on_the_results": {"notes": ["The plasma frequency is 4.17 eV along c, 4.02 along b and 3.71 along a, with a root mean square of 3.97.", "The resistivity times λ is 15.5 × 10⁻¹⁶ Ω m² along c, 17.3 along b and 20.1 along a, with a harmonic mean of 17.5.", "The mean plasma frequency is 2.32 eV for the majority spin and 3.22 eV for the minority spin, which add in squares. In these sums the two spins have 0.11 and 0.08 states per eV and atom, with root-mean-square velocities of 3.99 and 6.48 × 10⁵ m/s. With one relaxation time, the current's spin polarisation is 32%, in favour of the minority spin.", "The remaining notes are on the crystal's structure and ground state.", "Another structure of this formula, one from the Materials Project in space group P6/mmm, lies 9 meV per atom below the crystal."]}, "run_times": {"this_property": ["r²SCAN single point with band energies, 6 runs (6 atoms, 1,728 k-points, spin-polarised): from 9 s (bands at 698 k-points) to 15 s (bands at 859 k-points) on 16 vCPUs (AMD EPYC), summing to 66 s.", "BoltzTraP2, band interpolation and Boltzmann transport, 3 runs (6 atoms, 8 bands): from 7 s (268 irreducible k-points) to 20 s (1,718 irreducible k-points) on 4 vCPUs (AMD EPYC), summing to 38 s.", "Together these used 20 vCPU-minutes."]}}